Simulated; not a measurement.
{"material": "amorphous Hf₅₈Si₂₄La₁₈ oxide", "nominal_atomic_percent": {"Hf": 19.93, "La": 6.19, "O": 65.64, "Si": 8.25}, "how_its_cells_were_made": "The learned potential PET-MAD-S 1.6 cooled 6 melts of about 99 atoms (starting temperature 4200 to 4500 K) at 93 to 99 K/ps, with its pressure corrected to DFT's, to 45% of their starting temperature, and then to 300 K in a few ps. VASP, in r²SCAN+rVV10 without spin, then relaxed each glass's atoms and volume at 0 K. Springs kept the hot anions from pairing. So fast a quench leaves more disorder than a real glass has, and the composition may really crystallise or unmix.", "cell": "Number 1 of 6. One cell's values scatter about the glass's.", "atoms_in_the_cell": {"Hf": 20, "La": 6, "O": 65, "Si": 8}, "structure": {"method": "A learned potential's quench, last relaxed in r²SCAN+rVV10 by our DFT code.", "cubic_cell_side_angstrom": 10.945, "positions_angstrom": {"Hf": [[0.3, 10.85, 3.59], [7.65, 6.77, 10.58], [0.1, 9.07, 9.69], [2.42, 0.63, 9.03], [4.35, 6.35, 9.46], [3.59, 2.28, 0.5], [6.37, 8.98, 5.44], [1.59, 3.9, 8.82], [7.46, 6.46, 3.34], [8.06, 9.82, 1.33], [1.17, 2.42, 6.05], [3.84, 8.91, 7.63], [6.05, 1.54, 5.9], [0.66, 8.3, 6.55], [3.05, 9.06, 0.1], [9.19, 0.22, 6.71], [9.93, 6.18, 8.33], [3.94, 6.65, 5.01], [3.19, 10.47, 4.85], [4.29, 6.02, 1.72]], "La": [[4.27, 3.41, 3.67], [10.78, 6.2, 0.91], [0.57, 5.46, 4.7], [8.67, 2.65, 3.68], [6.73, 5.26, 6.65], [6.26, 10.33, 9.25]], "O": [[2.03, 7.07, 5.58], [1.2, 4.32, 6.88], [0.29, 0.32, 9.39], [9.57, 2.21, 10.52], [5.81, 2.77, 7.41], [7.29, 2.96, 9.56], [2.99, 4.99, 9.42], [9.07, 4.41, 7.53], [7.61, 2.8, 1.24], [4.27, 8.77, 5.59], [1.43, 0.67, 5.1], [10.28, 3.39, 5.32], [5.64, 4.85, 8.82], [7.23, 10.8, 6.09], [10.89, 1.73, 2.75], [9.74, 7.45, 10.11], [3.25, 0.25, 10.82], [0.37, 4.28, 2.3], [6.19, 6.99, 5.08], [10.4, 7.01, 3.25], [8.43, 6.81, 1.55], [8.25, 5.01, 4.36], [7.34, 8.76, 10.69], [5.24, 10.12, 3.91], [2.15, 10.1, 3.22], [6.03, 8.88, 7.36], [1.72, 3.26, 4.26], [10.43, 1.94, 7.31], [5.92, 5.41, 2.76], [9.57, 10.38, 10.91], [4.13, 6.89, 7.51], [4.22, 10.89, 8.1], [10.22, 9.62, 7.43], [6.41, 2.62, 4.36], [9.73, 0.57, 4.84], [8.7, 4.82, 10.85], [4.79, 2.36, 9.8], [2.21, 9.67, 6.55], [5.74, 6.34, 0.1], [3.19, 6.99, 0.31], [3.94, 4.16, 1.2], [2.4, 2.22, 2.12], [1.99, 2.41, 10.16], [9.71, 9.54, 2.61], [8.57, 0.48, 8.72], [4.65, 4.87, 5.54], [2.15, 9.49, 9.15], [10.88, 9.09, 4.76], [4.17, 1.27, 5.24], [1.03, 8.63, 0.41], [4.47, 8.51, 9.6], [4.59, 9.56, 1.29], [6.77, 8.65, 2.5], [6.95, 0.38, 0.29], [3.1, 5.6, 3.44], [5.19, 1.77, 1.79], [7.62, 0.59, 2.59], [0.12, 5.0, 9.56], [10.28, 6.72, 6.38], [8.14, 2.26, 6.27], [2.28, 2.09, 7.64], [4.39, 7.72, 3.11], [8.33, 8.22, 4.54], [0.65, 7.55, 8.43], [7.91, 6.52, 8.54]], "Si": [[6.72, 1.42, 1.5], [8.33, 3.27, 10.75], [9.77, 8.38, 3.81], [9.71, 0.72, 9.88], [5.81, 3.25, 8.96], [9.43, 3.12, 6.7], [5.2, 9.06, 2.66], [1.09, 2.9, 2.75]]}}, "density": {"method": "The volume that VASP's r²SCAN+rVV10 gave after the learned potential's quench.", "known_error": "It was 4% from the measured density (root mean square) in 45 oxide glasses and dense films.", "g_per_cm3": 7.18}, "thermal_conductivity": {"method": "Calculated by the harmonic theory of Allen and Feldman, in r²SCAN+rVV10 without spin, by our plane-wave PAW DFT code. That relaxed the cell's atoms again at its volume, to 0.003 eV/Å, and found its force constants by perturbation theory, at 500 eV and Γ. They were interpolated to 4×4×4 wavevectors, with the long-ranged forces of the Born charges. A mode's diffusivity sums its couplings to the others by the heat flux, and we gave that sum's delta function a Gaussian's standard deviation of 1.2 meV, which is four spacings of the lower half of the modes. The modes have Bose–Einstein statistics, and the structure is frozen at every temperature. Anharmonicity, the long free paths of sound waves, any electrons' heat and a film's interfaces are left out.", "known_error": "It usually reads low, and it failed its check on films. For about 55 bulk oxide glasses at room temperature, it gave a median 0.8 of the measured value, and 0.65 to 1.1 for eight in ten. About a quarter of those were measured as diffusivities, which we multiplied by our own heat capacities. For 19 oxide and nitride films the median was 0.8 too, but that range was 0.5 to 1.6, and it predicted the changes between one laboratory's films no better than assuming none. In–Zn and In–Ga–Zn oxides read 0.45 to 0.75, and no oxide of Hf or Zr could be checked. Other temperatures are nearly unchecked, and the cold values can be much lower still, as Si₃N₄'s was at 100 K.", "at_300_k_w_per_m_k": 0.67, "along_x_y_and_z_at_300_k_w_per_m_k": [0.675, 0.687, 0.648], "by_temperature_w_per_m_k": {"100 K": 0.349, "150 K": 0.469, "200 K": 0.559, "250 K": 0.623, "300 K": 0.67, "400 K": 0.729, "500 K": 0.763, "600 K": 0.783}}, "dielectric_response": {"method": "Perturbation theory in r²SCAN+rVV10 by our DFT code, on a shifted 2×2×2 mesh, with the ions' part from the harmonic modes at Γ. One soft mode can dominate that part in a cell.", "known_error": "These weren't themselves checked against measurements. In 356 oxide cells both constants were a median 2% above those of a method in VASP, whose static constant erred by about 25% against measured oxides. That one was 1.6 to 1.8 times too high for five of nine films with much La or Zr, and only 0.4 to 0.6 of the four highest measured constants, those of Nb₂O₅, SrTa₂O₆, LaLuO₃ and a bismuth borate.", "electronic_dielectric_constant": 3.78, "static_dielectric_constant": 15.3, "mean_born_charges_e": {"Hf": 4.78, "La": 4.22, "O": -2.28, "Si": 3.42}}, "run_times": ["r²SCAN+rVV10 relaxation, perturbation theory with a field and Allen–Feldman sums in our DFT code (99 atoms): 921 s on 16 vCPUs (AMD EPYC)."]}